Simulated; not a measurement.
{"formula": "Pt5SnSi", "space_group": "P4/mmm", "property": "optical response and colour of a metal", "method": {"name": "r²SCAN", "program": "dft", "known_error": "In our tests on 21 metals, its reflectance near 633 nm missed the measured one by 4 percentage points in the median, but by 19 to 28 in copper, TiN and AuAl₂, and in an earlier test by 38 in VN."}, "notes": ["The spectrum is that of independent particles, without local fields or spin–orbit coupling. The free electrons' damping isn't calculated, but taken as 0.1 eV. The transitions between bands are smeared by 0.1 eV, and their lifetimes, which would smooth peaks and dips, are left out.", "A reflectance is a flat surface's at normal incidence, and the colour is that of its mirror reflection in daylight. They and ε are means over polarisations. The film is free-standing and has that mean ε, and the sunlight is AM1.5G. The sphere is far smaller than the wavelength, and a value for a range is a mean over photon energy.", "The lowest plasmon is taken as the first energy at which ε₁ rises through zero with an ε₂ under 2, or under 5 if that zero is sharp. The strongest peak of energy loss can lie far higher. Over 8 eV ε₁ often grazes zero, so the plasmon can be many eV wide, and another zero could have counted. Its energy hasn't been tested against measurement."], "values": {"unscreened_plasma_energy_of_free_electrons_eV": 2.86, "least_unscreened_plasma_energy_over_polarisations_eV": 2.64, "polarisation_of_plasmon_and_onset": "along c", "lowest_plasmon_eV": 20.99, "interband_onset_eV": null, "reflectance_percent": {"450 nm": 58, "550 nm": 57, "633 nm": 61, "650 nm": 62}, "permittivity_at_633_nm": {"ε1": -2.8, "ε2": 29}, "interband_ε2": {"0.5 eV": 14, "0.75 eV": 18, "1 eV": 22, "1.25 eV": 63, "1.5 eV": 56, "2 eV": 28, "3 eV": 17, "5 eV": 7.2}, "plasmonic_quality_−ε1/ε2_at_633_nm": 0.09, "colour_CIELAB": {"L*": 81, "a*": 3, "b*": 0, "C*": 3}, "sunlight_absorbed_by_an_opaque_piece_percent": 40, "daylight_through_a_10_nm_film_percent": 17, "width_of_hyperbolic_range_eV": 0.0, "absorption_of_a_small_sphere_in_water_um2_per_um3": {"400 to 700 nm": 12, "700 to 1350 nm": 2.3}, "mean_interband_ε2_from_800_to_2500_nm": 35}, "structure": {"cell": {"a": 3.978, "c": 7.042}, "sites": [["Pt", "1a", 0, 0, 0], ["Pt", "4i", 0, 0.5, 0.2956], ["Sn", "1c", 0.5, 0.5, 0], ["Si", "1b", 0, 0, 0.5]], "relaxed_in": "r²SCAN", "starting_structure": "a calculated one from the Materials Project"}, "ground_state": {"method": "r²SCAN", "program": "dft", "energy_above_hull_meV_per_atom": 0, "magnetic_order": "none"}, "notes_on_the_results": {"notes": ["The free electrons' plasma energy is 2.86 eV (2.6 across c and 3.3 along c). The plasmon is given for light polarised along c, where the crystal conducts best. That polarisation's ε₁ first rises through zero at 0.45 eV, but with an ε₂ of 20 that is too damped to count as a plasmon. The lowest zero that is sharp, or has little loss, is the plasmon at 20.99 eV.", "Up to 8 eV, the mean ε₂ of the transitions between bands has a local peak of 62 at 1.4 eV. For light polarised along c, the ε₂ of the transitions between bands is already over 1 at 0.3 eV, the lowest energy that is looked at, so no onset is given. A clear window, in which it stays under 1 just above the plasmon, is looked for only where the plasmon lies under 5 eV.", "At 633 nm, depending on the polarisation, it reflects 61% across c and 63% along c, a contrast of 3 points by the unrounded values.", "The absorption of a small sphere of it in water has no strong, clear peak between 0.5 and 5 eV, but rises to 60 μm² per μm³ by 5 eV. The sphere's plasmon needs ε₁ near −3.5 and a small ε₂.", "From 6.69 eV to 7.14 eV, ε₁ is negative for one polarisation and positive for another, and that is the widest of several such stretches. But to count as hyperbolic it has to be larger in size than ε₂ in both, and no such range is 0.05 eV wide. Within that stretch it comes nearest at 6.88 eV, where ε is −0.52 + 6.6i across c and 2.2 + 6.9i along c."]}, "run_times": {"this_property": ["r²SCAN single point with independent-particle optics (7 atoms, 512 k-points, 59 empty bands, k·p interpolation between the k-points): 3.3 min on 4 vCPUs (AMD EPYC)."]}}